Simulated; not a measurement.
{"formula": "La3Ag3Al8", "space_group": "Immm", "property": "plasma frequency and Fermi velocity", "method": {"name": "r²SCAN", "program": "The DFT code and BoltzTraP2 26.3.1", "known_error": "In our tests on 28 metals, its plasma frequencies missed the measured ones by 13% in the median and were mostly too high, most of all in the magnets Fe and FeSn, at 1.7 and 2.6 times the measured."}, "notes": ["BoltzTraP2 interpolated the bands from 2236 irreducible k-points. The sums over the Fermi surface are at 300 K, without spin–orbit coupling. The plasma frequency is Drude's, unscreened. All electrons are taken to have one mean free path λ, which isn't calculated. Correlations that make electrons heavier are left out."], "values": {"plasma_frequency_eV": 2.18, "rms_fermi_velocity_1e5_m_per_s": 4.1, "resistivity_times_mean_free_path_1e-16_ohm_m2": 46.0, "lowest_plasma_frequency_eV": 1.92, "highest_plasma_frequency_eV": 2.36, "resistivity_times_mean_free_path_along_best_axis_1e-16_ohm_m2": 42.2, "resistivity_times_mean_free_path_along_worst_axis_1e-16_ohm_m2": 53.1}, "structure": {"cell": {"a": 4.541, "b": 9.802, "c": 13.244}, "sites": [["La", "2a", 0, 0, 0], ["La", "4i", 0, 0, 0.2989], ["Ag", "2d", 0.5, 0, 0.5], ["Ag", "4h", 0, 0.202, 0.5], ["Al", "8l", 0, 0.2824, 0.1349], ["Al", "8l", 0, 0.3631, 0.3396]], "relaxed_in": "r²SCAN", "starting_structure": "a calculated one from the Alexandria database"}, "ground_state": {"method": "r²SCAN", "program": "dft", "energy_above_hull_meV_per_atom": 56, "magnetic_order": "none"}, "notes_on_the_results": {"notes": ["The plasma frequency is 2.36 eV along c, 2.23 along a and 1.92 along b, with a root mean square of 2.18. On their own k-mesh, these sums have 0.23 states per eV and atom at the Fermi level.", "The resistivity times λ is 42.2 × 10⁻¹⁶ Ω m² along a, 44.1 along c and 53.1 along b, with a harmonic mean of 46.0."]}, "run_times": {"this_property": ["r²SCAN single point with band energies, 10 runs (14 atoms, 160 k-points): from 11 s (bands at 54 k-points) to 51 s (bands at 1,118 k-points) on 16 vCPUs (AMD EPYC), summing to 4.5 min.", "BoltzTraP2, band interpolation and Boltzmann transport, 5 runs (14 atoms): from 2 s (5 bands, 54 irreducible k-points) to 24 s (6 bands, 2,236 irreducible k-points) on 4 vCPUs (AMD EPYC), summing to 35 s.", "Together these used 75 vCPU-minutes."]}}